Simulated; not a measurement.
{"formula": "DyCoC", "space_group": "P4_2/mmc", "property": "electric field gradients and quadrupole couplings", "method": {"name": "r²SCAN", "program": "our DFT code", "known_error": "In our tests on 74 crystals, none a known magnet or with a U, 83 quadrupole couplings lay typically 10% from the measured ones, but small ones can be far off, and in four salts with nearly degenerate d orbitals Fe's Mössbauer splittings were mostly 1.6 to 3 times too large."}, "notes": ["The gradients are for atoms at rest. Vzz is the tensor's principal value of largest size. A coupling is the size of eQVzz/h, for the isotope's tabulated quadrupole moment Q (Stone, IAEA, INDC(NDS)-0833, 2021).", "The gradients are those of the magnetic state, whose order, uneven filling of the orbitals or slight distortion can give a site a gradient or an asymmetry that the structure's symmetry forbids. Where it makes a site's atoms differ, the largest is given. An NQR line leaves out the hyperfine field of that order, which would split it.", "In our tests on five metals of lanthanides with 4f in the core, each relaxed in both codes, our DFT code's and VASP's gradients at atoms other than the lanthanide and Pt differed by up to a quarter, and small ones and their asymmetries by more.", "Any hyperfine field from the 4f moments of Dy is left out.", "The remaining notes are on the crystal's structure and ground state.", "Dy is calculated as trivalent, with its 4f electrons held in the core, so their moment and levels are left out. Its PAW file is pslibrary's, regenerated with an added f projector that was set by agreement with VASP.", "r²SCAN can give a metal moments that are too large, or that the real one lacks, and can choose the wrong order."], "caution": "Some of these results are doubtful; see the notes after them.", "structure": {"cell": {"a": 3.626, "c": 6.91}, "sites": [["Dy", "2e", 0, 0, 0.25], ["Co", "2b", 0.5, 0.5, 0], ["C", "2c", 0, 0.5, 0]], "relaxed_in": "r²SCAN", "starting_structure": "a calculated one from the Materials Project"}, "values": {"sites": {"Dy": {"Vzz_1e21_V_per_m2": null}, "Co": {"Vzz_1e21_V_per_m2": -12.2, "asymmetry": 0.09, "Vzz_axis": "at right angles to c (towards a neighbouring C)", "isotope": "59Co", "quadrupole_coupling_size_MHz": 124, "highest_NQR_line_MHz": 26.5}, "C": {"Vzz_1e21_V_per_m2": -2.65, "asymmetry": 0.04}}}, "ground_state": {"method": "r²SCAN", "program": "our DFT code", "energy_above_hull_meV_per_atom": 0, "magnetic_order_without_4f_moments": "antiferromagnetic"}, "notes_on_the_results": {"notes": ["In 10²¹ V/m², Vzz comes out as −9.12 (asymmetry 0.05) at Dy. That isn't given as a value, since the 4f electrons are frozen as a round shell, which leaves out their own gradient.", "Among the atoms of Co, Vzz lies along 2 different directions.", "By Löwdin's projections, Co's d orbitals hold 7.64 electrons, and dxy + dx²−y² − (dxz + dyz)/2 − dz² is +0.39, with z along the axis of Vzz. These counts move charge from anions to cations, so they compare only between sites with like neighbours, and to about 0.03 electron. A positive imbalance makes Vzz more positive, but uneven p orbitals, which aren't counted, often outweigh it.", "At C, a coarser mesh of k-points may change the gradient by up to a quarter, or by 0.04 × 10²¹ V/m² where it is small."]}, "run_times": {"this_property": ["Our DFT code, r²SCAN single point with electric field gradients, 2 runs (24 atoms, spin-polarised): 28 s (245 k-points) and 48 s (600 k-points) on 16 vCPUs (AMD EPYC).", "Our DFT code, r²SCAN single point (24 atoms, 245 k-points, spin-polarised): 35 s on 16 vCPUs (AMD EPYC).", "Together these used 30 vCPU-minutes."]}}